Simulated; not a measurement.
{"formula": "Na4MgH6", "space_group": "Cc", "property": "effective masses", "method": {"name": "r²SCAN without spin–orbit coupling or phonons, as the bare bands' conductivity masses, averaged over each edge's carriers at 300 K", "program": "The DFT code and BoltzTraP2 26.3.1", "known_error": "We have no test on bands as narrow as its holes', whose masses depend strongly on the functional, and whose real carriers often hop as small polarons, while in our tests the electrons' masses of 12 semiconductors were 8% off HSE06's."}, "notes": ["A carrier's mass is the harmonic mean over directions.", "The distance to the next band is the least at one k-point, among the states within 0.1 eV of the edge.", "Coordinates of k are in the reciprocal axes of the conventional cell.", "The remaining notes are on the crystal's structure and ground state.", "The gap in r²SCAN is typically 20 to 30% too narrow, by our tests."], "values": {"electron_mass_mₑ": 1.4, "electron_masses_by_direction_mₑ": {"at 19° from [101]": 1.2, "along b": 1.2, "at 8° from [10−1]": 2.0}, "electron_density_of_states_mass_mₑ": 3.7, "effective_density_of_conduction_states_at_300_K_per_cm3": 1.8e+20, "conduction_bottom_at": "near k = (0.37, 0.45, −0.26)", "distance_to_the_next_conduction_band_eV": 0.3, "hole_mass_mₑ": 5.8, "hole_masses_by_direction_mₑ": {"along a": 3.6, "along b": 5.2, "normal to the ab plane": 24}, "hole_density_of_states_mass_mₑ": 11, "effective_density_of_valence_states_at_300_K_per_cm3": 9.1e+20, "valence_top_at": "zone-boundary point k = (0.5, 0.5, −0.5)", "distance_to_the_next_valence_band_eV": 0.06}, "structure": {"cell": {"a": 9.733, "b": 5.818, "c": 11.854, "beta": 108.28}, "sites": [["Na", "4a", 0, 0.171, 0], ["Na", "4a", 0.1041, 0.2528, 0.2784], ["Na", "4a", 0.3078, 0.1944, 0.8515], ["Na", "4a", 0.3926, 0.2659, 0.1728], ["Mg", "4a", 0.16, 0.3331, 0.576], ["H", "4a", 0.0322, 0.4826, 0.124], ["H", "4a", 0.0517, 0.1816, 0.438], ["H", "4a", 0.1103, 0.0711, 0.6684], ["H", "4a", 0.2194, 0.3893, 0.9878], ["H", "4a", 0.345, 0.344, 0.6858], ["H", "4a", 0.3469, 0.1845, 0.3409]], "relaxed_in": "r²SCAN", "starting_structure": "a calculated one from the Alexandria database"}, "ground_state": {"method": "r²SCAN", "program": "dft", "energy_above_hull_meV_per_atom": 65, "magnetic_order": "none"}, "notes_on_the_results": {"notes": ["The conduction band comes within 0.02 eV of its bottom at the zone-boundary point k = (0.5, 0.5, −0.5) too."]}, "run_times": {"this_property": ["r²SCAN single point with band energies, 6 runs (22 atoms, 32 k-points): from 9 s (bands at 62 k-points) to 28 s (bands at 320 k-points) on 16 vCPUs (Intel Xeon), summing to 2.0 min.", "r²SCAN single point with band energies (22 atoms, 32 k-points, bands at 2 k-points): 11 s on 4 vCPUs (Intel Xeon).", "BoltzTraP2, band interpolation and Boltzmann transport (22 atoms, 5 bands, 625 irreducible k-points): 39 s on 4 vCPUs (AMD EPYC).", "Together these used 35 vCPU-minutes."]}}